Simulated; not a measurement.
{"formula": "C7H7NO5U", "space_group": "P-1", "property": "relaxed structure and formation energy", "method": {"name": "r²SCAN+rVV10", "program": "dft", "known_error": "On molecular and organic crystals with hydrogen in our tests, none with a Hubbard U, it put 14 formation energies 0.1 eV per atom below their measured enthalpies, and made volumes 5% too small, on average."}, "notes": ["The values with spin–orbit coupling rest on a further run, with no atom moved. All the others leave it out. With Pa to Cm we haven't tested the coupling's effect on the formation energy against measurement, and it can differ much between functionals and between programs.", "The hull is built from a list of measured and predicted phases of these elements, in the same method. Most of those were relaxed by a learned potential and then loosely by DFT, which in a few left the potential's cell as it was.", "In our tests the cohesive energies of Th to Cm missed by up to 1 eV per atom.", "The formation energy leaves out zero-point energy, which matters with so much hydrogen.", "An organic compound can lie far above the hull and still keep, since its bonds change only over high barriers.", "The groups are judged by their atoms' distances, and leave out bonds to metals.", "A label such as H1 counts that element's sites, in the structure's order.", "The formation energy is relative to N₂ molecules, H₂ molecules, α-U, graphite and O₂ molecules.", "Our list of phases has no other structure of this formula, so none was compared.", "Uranium has no stable isotope, so this crystal is radioactive.", "The gap in r²SCAN+rVV10 is typically 20 to 30% too narrow, by our tests.", "With spin–orbit coupling a gap in r²SCAN+rVV10 is usually too narrow, so it needn't be nearer the real one than the gap without."], "structure": {"cell": {"a": 6.4, "b": 8.098, "c": 8.912, "alpha": 90.05, "beta": 96.66, "gamma": 110.37}, "sites": [["N", "2i", 0.0812, 0.4836, 0.2468], ["H", "2i", 0.0506, 0.289, 0.9159], ["H", "2i", 0.092, 0.0725, 0.2552], ["H", "2i", 0.208, 0.0838, 0.5256], ["H", "2i", 0.2851, 0.9898, 0.8982], ["H", "2i", 0.3117, 0.3789, 0.348], ["H", "2i", 0.3345, 0.4311, 0.9579], ["H", "2i", 0.4111, 0.7377, 0.9612], ["U", "2i", 0.3172, 0.7866, 0.3849], ["C", "2i", 0.0258, 0.1763, 0.2284], ["C", "2i", 0.1169, 0.5484, 0.8389], ["C", "2i", 0.1505, 0.3478, 0.2794], ["C", "2i", 0.1809, 0.8573, 0.8576], ["C", "2i", 0.188, 0.3937, 0.873], ["C", "2i", 0.2388, 0.3181, 0.7316], ["C", "2i", 0.2528, 0.7175, 0.8921], ["O", "2i", 0.0817, 0.2538, 0.6252], ["O", "2i", 0.3053, 0.9034, 0.216], ["O", "2i", 0.3173, 0.0252, 0.5292], ["O", "2i", 0.3217, 0.6555, 0.5449], ["O", "2i", 0.4358, 0.3212, 0.7294]], "relaxed_in": "r²SCAN+rVV10", "before_relaxation": {"source": "a measured one from the Crystallography Open Database", "space_group": "P-1", "cell": {"a": 6.406, "b": 8.222, "c": 9.092, "alpha": 90.95, "beta": 96.49, "gamma": 110.42}, "sites": [["N", "2i", 0.0855, 0.4846, 0.2496], ["H", "2i", 0.0737, 0.3112, 0.9115], ["H", "2i", 0.0919, 0.0942, 0.2496], ["H", "2i", 0.1939, 0.0445, 0.5384], ["H", "2i", 0.2551, 0.9658, 0.8944], ["H", "2i", 0.2917, 0.3738, 0.3396], ["H", "2i", 0.3235, 0.4397, 0.9373], ["H", "2i", 0.3812, 0.7386, 0.9485], ["U", "2i", 0.321, 0.7862, 0.3858], ["C", "2i", 0.0362, 0.1826, 0.2277], ["C", "2i", 0.1116, 0.5479, 0.8345], ["C", "2i", 0.1555, 0.351, 0.2801], ["C", "2i", 0.1693, 0.8528, 0.8587], ["C", "2i", 0.1882, 0.3998, 0.8666], ["C", "2i", 0.2358, 0.3207, 0.7278], ["C", "2i", 0.2443, 0.7177, 0.8905], ["O", "2i", 0.0761, 0.255, 0.6232], ["O", "2i", 0.3107, 0.8965, 0.2201], ["O", "2i", 0.3165, 0.0211, 0.5263], ["O", "2i", 0.3227, 0.6625, 0.5438], ["O", "2i", 0.4319, 0.3224, 0.7251]]}}, "values": {"formation_energy_eV_per_atom": -0.856, "energy_above_hull_meV_per_atom": 173, "cohesive_energy_eV_per_atom": 5.4, "band_gap_eV": 2.31, "gap_is_direct": false, "least_direct_gap_eV": 2.32, "density_g_per_cm3": 3.27, "volume_Å3_per_atom": 10.23, "magnetic_order": "none", "formation_energy_with_spin_orbit_eV_per_atom": -0.861, "band_gap_with_spin_orbit_eV": 2.0, "least_direct_gap_with_spin_orbit_eV": 2.0, "covalent_groups_of_non_metals_per_formula_unit": {"C7H6NO2": 1, "OH": 1}, "dimensions_of_bonding": 1, "is_polar": false, "nearest_neighbours_Å": {"H–O": 0.97, "H–C": 1.08, "C–O": 1.25, "N–C": 1.34, "U–O": 1.78}, "neighbours": {"N": "2 C at 1.34 Å (119° apart) and 1 U at 2.61 Å", "H1, H2, H4, H5, H6 and H7": "1 C at 1.08 to 1.09 Å", "H3": "1 O at 0.97 Å, facing 1 O at 2.07 Å (O–H···O 149°)", "U": "6 O (2 at 1.78 to 1.79 and 4 at 2.32 to 2.45 Å, the nearest two 176° apart) and 1 N at 2.61 Å [distorted UO₆N pentagonal bipyramid]", "C1, C4 and C7": "1 H at 1.08 Å and 2 C at 1.38 to 1.39 Å (C–C–C 119°)", "C2": "1 N at 1.34 Å and 2 C at 1.39 and 1.50 Å", "C3": "1 H at 1.08 Å, 1 N at 1.34 Å and 1 C at 1.38 Å (N–C–C 123°)", "C5": "2 H at 1.09 Å (109° apart) and 2 C at 1.50 and 1.52 Å (C–C–C 111°)", "C6": "2 O at 1.25 and 1.26 Å (124° apart) and 1 C at 1.52 Å", "O1 and O5": "1 C at 1.25 to 1.26 Å and 1 U at 2.37 to 2.45 Å", "O2 and O4": "1 U at 1.78 to 1.79 Å", "O3": "1 H at 0.97 Å and 2 U at 2.32 and 2.34 Å (U–O–U 112°)"}, "shortest_distances_of_other_pairs_Å": {"U–U": 3.86}, "lowest_mixture_of_other_formulas": [{"formula": "(NH4)2CO3·H2O", "space_group": "Pnma", "share_of_atoms": 0.405, "formation_energy_eV_per_atom": -0.855, "structure_is_from": "OQMD"}, {"formula": "C", "share_of_atoms": 0.309}, {"formula": "H2O", "space_group": "R-3", "share_of_atoms": 0.143, "formation_energy_eV_per_atom": -1.067, "structure_is_from": "the Materials Project"}, {"formula": "UO2", "space_group": "Cmce", "share_of_atoms": 0.143, "formation_energy_eV_per_atom": -3.712, "structure_is_from": "our own calculations"}], "energy_above_that_mixture_meV_per_atom": 173}, "measured": ["Measured at 100 K: a = 6.406 Å, b = 8.222 Å, c = 9.092 Å, α = 90.95°, β = 96.49° and γ = 110.42° (Acta Crystallographica C, 2008; COD 2016399). The relaxed volume is 3.5% smaller. In the measured cell, the relaxed fractional coordinates put every atom but H within 0.09 Å of its measured place, and every H within 0.34 Å. A measured place of H is often rough, above all where it was found with X-rays, which hardly see H and put it too near the atom that it is bonded to.", "Measured: volume 10.60 Å³/atom (100 K, diffraction)."], "notes_on_the_results": {"notes": ["DFT reaches this structure both by itself and after a learned potential has taken the relaxation's first steps. No distortion of lower symmetry was looked for, except any that an order of spins or orbitals brings, so the crystal may be unstable against one.", "Through its 1 N and 6 O, U shares an edge with 1 U. That count leaves out C.", "The strongest bonds, judged by their lengths, form chains, and the shortest contact between those is H–H at 2.07 Å. Between atoms other than H it is C–O at 3.06 Å.", "No moments survive from a start with parallel spins.", "The band gap is indirect, from Γ to the zone-boundary point k = (0.5, 0, 0). The least direct gap lies at Γ. Here k is in the reciprocal axes of the conventional cell."]}, "run_times": {"relaxation_and_ground_state": ["The learned potential PET-OMat, first guess at the structure, which DFT may not use (42 atoms): 24 s on 4 vCPUs (AMD EPYC).", "r²SCAN+rVV10 single point, 3 runs (42 atoms): from 18 s (18 k-points) to 49 s (24 k-points, spin-polarised) on 16 vCPUs (AMD EPYC), summing to 1.9 min.", "r²SCAN+rVV10 relaxation, 5 runs (42 atoms): from 44 s (24 k-points, 2 steps) to 4.8 min (24 k-points, 22 steps) on 16 vCPUs (AMD EPYC), summing to 9.5 min.", "r²SCAN+rVV10 single point with band energies, 2 runs (42 atoms, 24 k-points): 24 s (bands at 29 k-points) and 35 s (bands at 116 k-points) on 16 vCPUs (AMD EPYC).", "r²SCAN+rVV10+SOC single point with band energies, 2 runs (42 atoms, 18 k-points): 95 s (bands at 13 k-points) and 32 min (with a search for the band edges over many further k-points) on 16 vCPUs (AMD EPYC).", "Together these used 12 vCPU-hours."]}}